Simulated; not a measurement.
{"formula": "BaHCl", "space_group": "P4/nmm", "property": "refractive index and optical absorption", "method": {"name": "r²SCAN by independent particles, moved to HSE06's gap, without excitons, local fields, phonons or spin–orbit coupling", "program": "dft", "known_error": "In our tests on 54 crystals with direct gaps over 1.2 eV, it missed the refractive index measured below the gap by 3% on average, while Abbe numbers were about a quarter too high, and absorption near the edge was often only half the measured."}, "notes": ["The onsets rest on HSE06's gap, which is too narrow in such halides, and leave out excitons, which lower a real edge and so take back part of that error. In our tests on five, that gap lay from 1.5 eV under the measured edge of absorption to 0.3 above it.", "The remaining notes are on the crystal's structure and ground state.", "The gap in r²SCAN is typically 20 to 30% too narrow, by our tests."], "values": {"refractive_index_at_long_wavelengths": 1.83, "electronic_permittivity": 3.34, "refractive_index_at_589_nm": 1.86, "refractive_index_at_589_nm_by_polarisation": {"across c": 1.87, "along c": 1.86}, "birefringence_at_long_wavelengths": 0.004, "birefringence_at_589_nm": 0.002, "abbe_number": 33, "onset_of_direct_absorption_at_1_per_μm_eV": 4.96, "onset_above_band_gap_eV": 0.44, "onset_of_direct_absorption_at_10_per_μm_eV": 5.88, "direct_absorption_at_589_nm_per_μm": 0, "efficiency_of_an_ideal_solar_cell_0.5_μm_thick_by_direct_absorption_percent": 0.0}, "structure": {"origin_choice": 2, "cell": {"a": 4.401, "c": 7.233}, "sites": [["Ba", "2c", 0.25, 0.25, 0.2075], ["H", "2a", 0.75, 0.25, 0], ["Cl", "2c", 0.25, 0.25, 0.654]], "relaxed_in": "r²SCAN", "starting_structure": "a measured one from the Crystallography Open Database"}, "ground_state": {"method": "r²SCAN", "program": "dft", "energy_above_hull_meV_per_atom": 0, "magnetic_order": "none"}, "notes_on_the_results": {"notes": ["Every transition is moved up by 0.73 eV, which makes the least direct gap 4.52 eV, as in HSE06. That is also its band gap.", "The transition across r²SCAN's least direct gap, at Z, is forbidden or nearly so: its Kane energy 2|p|²/m is under 0.01 eV. The first transition at that point whose mean Kane energy is 1 eV or more lies 0.41 eV higher.", "Direct absorption that is under 1 per μm, but can still matter in a thick piece, begins at the least direct gap of 4.52 eV.", "Some polarisation reaches 1 per μm at 4.93 eV, and at 5.67 eV all of them do, a spread of 0.74 eV. By axis, it is first reached at 5.67 eV across c and 4.93 eV along c.", "Up to 12 eV, the mean ε₂, smoothed, has peaks of 5.7 at 6.4 eV, 5.1 at 8.2 eV and 3.9 at 10.2 eV."]}, "run_times": {"this_property": ["HSE06 single point with band energies (6 atoms, 75 k-points, bands at 5 k-points): 9 s on 16 vCPUs (AMD EPYC).", "r²SCAN single point with independent-particle optics, 2 runs (6 atoms, 128 k-points): 7 s (1 k-point for the optics, 24 empty bands) and 2.5 min (37 empty bands) on 4 vCPUs (Intel Xeon).", "Together these used 13 vCPU-minutes."]}}